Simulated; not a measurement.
{"step": "SiCl3I* → SiCl3* + I*", "face": "CsCl-type RuSi(110)", "about": "Part of a network of reactions for the thermal atomic layer deposition of RuSi on itself. The slab was cut from the crystal at rev-vdW-DF2's lattice (a = 2.931 Å), and is 6.3 Å thick, with its lowest 50% of atoms held and Ru and Si outermost. In rev-vdW-DF2 it had the lowest surface energy of 8 endings of 5 low-index faces that aren't polar, each in its smallest cell, at chemical potentials midway between those of the film's equilibria with its two neighbouring solids. In rev-vdW-DF2's tests of this slab with Cl, CO and an adatom, a finer k-mesh than the energies' moved an energy of adsorption by up to 0.03 eV (1.5%), a wider cell (where the site was the same) by 0.02 eV (1.1%), and more held layers by 0.04 eV (2.2%), where the percentages are of those energies' mean size. The film is taken to be this form of the crystal, though it may grow in another, or be amorphous.", "method": "Plane-wave PAW DFT in our DFT code. rev-vdW-DF2 made the structures and vibrations, from starts that learned potentials proposed, and r²SCAN+rVV10, optB88-vdW and RPBE are single points on those structures. optB88-vdW is close kin to rev-vdW-DF2, so their agreement shows little, and RPBE has no dispersion, so it binds large fragments too weakly. A star marks what is adsorbed. Each fragment is alone in its cell on a clean face, where a film that grows is crowded and rough. Energies are electronic, with no zero-point energy unless they say so. The slab is Ru32Si32, with its lowest 32 atoms held, in a cell of 0.97 nm² by 25 Å, with a dipole correction. Its k-mesh is 2×2 shifted for structures and 3×3 for energies, which are extrapolated from a Gaussian smearing of 0.2 eV. Each energy had a search for lower electronic states. rev-vdW-DF2's also tested for a magnet, and the other methods have spin only where it found one. Wavenumbers are with the slab held still, so by the reduced mass the stretch of a bond to one of its atoms is too low, by up to about half where that atom is much the lighter. Reactants and products are each at their lowest found, and apart, from runs that aren't among those timed here. For a metal complex that any cycle doses, a whole silane, H2, O2, O3 and N2O, that is only among the forms in which it lands from the gas. Free molecules and solids were relaxed in rev-vdW-DF2 too, in cells and meshes of their own, and each method has one cutoff for them and the slab. Atoms count as bonded within 1.22 times the sum of their covalent radii plus 0.1 Å, and hollows of different stacking aren't told apart.", "search": "The learned potential PET-MAD began 18 scans and 40 guesses with the bonds half made, and refined the lowest, which it also tried at 24 other places. Another learned potential climbed from 32 copies of the lowest tops. DFT tried 2 of the lowest paths, and a lower one may exist. Moves between sites and conformers are taken to be faster than the step. One calculator jumped between all these structures, which is the likely cause of any warning on its trajectory's energy.", "known_errors": ["Against 15 barriers of small molecules on Ru, Rh, Ir and NiAl, derived from measurements (three are those of functionals that match molecular beams, one of them RPBE), the mean absolute error was 0.41 eV (46% of the mean size) in rev-vdW-DF2, 0.50 (55%) in r²SCAN+rVV10, 0.35 (39%) in optB88-vdW and 0.16 (18%) in RPBE. On average rev-vdW-DF2 put the 7 from the gas 0.56 eV (77%) too low, the 5 splittings on the surface 0.29 eV (31%) too low and the 3 recombinations 0.28 eV (22%) too high. In rev-vdW-DF2, 29 differences between them of over 0.2 eV (0.87 on average) were 58% off, and 86% had the right sign. So rev-vdW-DF2 missed our pass mark (0.2 eV and 25%, with differences under 50% off and 85% right in sign). RPBE met it. Trends between faces are barely tested. No measured case had a halogen, a precursor or a large ligand, or was on Mo or a silicide.", "A random 162 steps were searched again on PET-MAD alone, about three times as hard and from another seed. In rev-vdW-DF2 its top was over 0.1 eV lower (about 14% of a typical barrier) in 24, and that much higher in 11. Only 10 of the lower ones were converged saddles that lead to the products, and those were at most 0.5 eV lower.", "As a test of the program alone, VASP made r²SCAN+rVV10 single points on the same structures for 1099 steps of smaller fragments without spin. Its barriers differed from our DFT code's by a mean 0.004 eV (0.6% of their mean size), and by at most 0.03."], "outcome": "The top is a saddle that was converged on DFT's forces, with a negative curvature along its mode. DFT relaxations from its two sides gave the structures before and after it. Those could stop at 0.05 eV/Å, so either may be a shelf and no true minimum.", "top_above_the_reactants_eV": {"rev-vdW-DF2": 0.3, "r²SCAN+rVV10": 0.36, "optB88-vdW": 0.35, "RPBE": 0.64, "range": "0.34 eV, 82% of their mean size (0.06 eV without RPBE)"}, "top_above_the_free_molecule_eV": {"rev-vdW-DF2": -0.44, "r²SCAN+rVV10": -0.48, "optB88-vdW": -0.44, "RPBE": 0.93, "range": "1.41 eV, 246% of their mean size (0.04 eV without RPBE)", "signs": "differ, but only by RPBE's"}, "reaction_energy_eV": {"rev-vdW-DF2": -1.75, "r²SCAN+rVV10": -1.77, "optB88-vdW": -1.66, "RPBE": -1.41, "range": "0.36 eV, 22% of their mean size (0.11 eV without RPBE)", "signs": "agree"}, "rates": {"about": "By transition-state theory, at kT/h over the highest in free energy of the top and the two sides, with no tunnelling, diffusion or count of equivalent paths. Where two fragments meet, a constant is per site, and is to be multiplied by both coverages. The adsorbate's atoms vibrate harmonically on a rigid slab, with imaginary modes and those under 50 cm⁻¹ raised to that, which understates the entropy of what is loosely bound.", "°C": [200, 300, 400], "forward": {"rev-vdW-DF2_zero_point_change_to_the_top_eV": -0.03, "rev-vdW-DF2_prefactor_over_the_top_at_300_°C_per_s": "3.8e+12", "log10_rate_constant_per_s": {"rev-vdW-DF2": [9.6, 10.1, 10.5], "r²SCAN+rVV10": [9.0, 9.6, 10.1], "optB88-vdW": [9.1, 9.7, 10.2], "RPBE": [6.0, 7.2, 8.0], "range": [3.6, 2.9, 2.5], "range_without_RPBE": [0.6, 0.5, 0.4]}}, "backward": {"rev-vdW-DF2_zero_point_change_to_the_top_eV": -0.01, "rev-vdW-DF2_prefactor_over_the_top_at_300_°C_per_s": "5.9e+12", "log10_rate_constant_per_s": {"rev-vdW-DF2": [-8.9, -5.1, -2.5], "r²SCAN+rVV10": [-9.8, -5.8, -3.0], "optB88-vdW": [-8.5, -4.8, -2.1], "RPBE": [-8.9, -5.1, -2.4], "range": [1.3, 1.0, 0.9], "range_without_RPBE": [1.3, 1.0, 0.9]}}, "from_the_gas": {"about": "Of an ideal gas that is trapped at every collision, and then either leaves or takes this step, on 15 sites a nm².", "collisions_per_site_and_s_at_10_Pa": [5000.0, 4500.0, 4200.0], "log10_chance_per_collision": {"rev-vdW-DF2": [-0.3, -0.7, -1.0], "r²SCAN+rVV10": [-0.1, -0.4, -0.7], "optB88-vdW": [-0.2, -0.6, -1.0], "RPBE": [-14.5, -12.6, -11.2], "range": [14.4, 12.2, 10.5], "range_without_RPBE": [0.2, 0.3, 0.3]}}}, "in_rev-vdW-DF2": {"apart": {"SiCl3I*": "I to 1 Ru", "SiCl3*": "Cl to 1 Ru; Si to 1 Ru", "I*": "I to 2 Ru"}, "along_the_path": {"before": {"eV_against_the_top_on_the_structures_mesh": -0.28, "parting_Si2–I5_Å": 2.5, "bonded": "I to 1 Ru"}, "top": {"eV_against_the_top_on_the_structures_mesh": 0.0, "parting_Si2–I5_Å": 2.64, "bonded": "Cl to 1 Ru; I to 1 Ru"}, "after": {"eV_against_the_top_on_the_structures_mesh": -1.04, "parting_Si2–I5_Å": 4.09, "bonded": "Cl to 1 Ru (×2); Si to 1 Si; I to 2 Ru"}}, "at_the_top": {"bonds_to_the_slab_Å": {"Cl3–Ru(s)": [2.67], "I5–Ru(s)": [2.71]}, "own_bonds_Å": {"Cl1–Si2": 2.1, "Si2–Cl3": 2.11, "Si2–Cl4": 2.06, "Si2–I5": 2.64}, "bader_charge_e": -0.1, "bader_charges_e": {"Cl1": -0.7, "Si2": 2.14, "Cl3": -0.69, "Cl4": -0.71, "I5": -0.15}, "work_function_eV": {"clean": 5.14, "with_it": 4.64}, "d_band_centre_of_the_bonded_atoms_when_clean_eV": -1.33, "largest_move_of_a_slab_atom_Å": 0.13, "wavenumbers_cm-1": "75i 31 41 47 52 71 80 102 120 147 171 224 408 474 521", "structure_Å": "Cl1 0.00 0.00 2.80; Si2 -1.75 -1.09 3.20; Cl3 -1.34 -3.06 2.59; Cl4 -1.86 -1.17 5.26; I5 -4.22 -0.34 2.64; Ru(s) -1.29 -2.78 -0.06; Ru(s) -4.64 -0.38 -0.04"}}, "notes": ["SiCl3I* is taken as it lands from the gas, with no full bond from its Si to the slab. A form with one may be much lower, and may be the one in which it lands on another face.", "In RPBE the reactant lies above the free molecule at this structure, so that method's rates here mean little."], "run_times": ["a search for a fragment's poses with the learned potential PET-MAD (69 atoms): 252 s on 16 vCPUs (AMD EPYC).", "a search for a step's saddles with the learned potential PET-MAD (69 atoms): 764 s on 16 vCPUs (AMD EPYC).", "rev-vdW-DF2 search for a saddle and its ends in our DFT code, with the learned potential PET-MAD choosing the steps (69 atoms): 606 s on 16 vCPUs (Intel Xeon).", "rev-vdW-DF2 relaxation of a slab in our DFT code (64 atoms): 22 s on 16 vCPUs (AMD EPYC).", "rev-vdW-DF2 single point on a slab in our DFT code, with a search for lower electronic states, 3 runs (64 to 69 atoms): 13 to 198 s each on 16 vCPUs (AMD EPYC).", "r²SCAN+rVV10 single point on a slab in our DFT code, with a search for lower electronic states, 2 runs (64 to 69 atoms): 79 to 180 s each on 16 vCPUs (AMD EPYC, Intel Xeon).", "optB88-vdW single point on a slab in our DFT code, with a search for lower electronic states, 2 runs (64 to 69 atoms): 22 to 58 s each on 16 vCPUs (AMD EPYC, Intel Xeon).", "RPBE single point on a slab in our DFT code, with a search for lower electronic states, 2 runs (64 to 69 atoms): 19 to 31 s each on 16 vCPUs (AMD EPYC).", "searches for saddles and their ends with a learned potential, and not DFT (69 atoms): 12 s on one shared H100.", "rev-vdW-DF2 force constants of an adsorbate by finite differences in our DFT code (69 atoms): 407 s on 16 vCPUs (Intel Xeon)."]}